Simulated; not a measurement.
{"formula": "Rb2AsP2", "space_group": "Fmmm", "property": "effective masses", "method": {"name": "r²SCAN+rVV10 without spin–orbit coupling or phonons, as the bare bands' conductivity masses, averaged over each edge's carriers at 300 K", "program": "The DFT code and BoltzTraP2 26.3.1", "known_error": "In our tests against HSE06 with spin–orbit coupling, r²SCAN's mean masses were 8% off for the electrons of 12 semiconductors and 13% off for the holes of nine, which were mostly too light."}, "notes": ["A carrier's mass is the harmonic mean over directions.", "The distance to the next band is the least at one k-point, among the states within 0.1 eV of the edge.", "Coordinates of k are in the reciprocal axes of the conventional cell."], "caution": "Some of these results are doubtful; see the notes after them.", "values": {"electron_mass_mₑ": 0.82, "electron_masses_by_direction_mₑ": {"along c": 0.58, "along a": 0.86, "along b": 1.3}, "electron_density_of_states_mass_mₑ": 1.2, "effective_density_of_conduction_states_at_300_K_per_cm3": 3.1e+19, "conduction_bottom_at": "zone-boundary point k = (0, 1, 0)", "distance_to_the_next_conduction_band_eV": 0.19, "hole_mass_mₑ": 0.79, "hole_masses_by_direction_mₑ": {"along b": 0.48, "along a": 0.99, "along c": 1.4}, "hole_density_of_states_mass_mₑ": 0.82, "effective_density_of_valence_states_at_300_K_per_cm3": 1.9e+19, "valence_top_at": "zone-boundary point k = (0, 1, 0)", "distance_to_the_next_valence_band_eV": 0.92}, "structure": {"cell": {"a": 9.09, "b": 9.745, "c": 14.566}, "sites": [["Rb", "8f", 0.25, 0.25, 0.25], ["Rb", "8h", 0, 0.2227, 0], ["As", "8i", 0, 0, 0.3453], ["P", "16n", 0.2147, 0, 0.4263]], "relaxed_in": "r²SCAN+rVV10", "starting_structure": "a calculated one from the Open Quantum Materials Database"}, "ground_state": {"method": "r²SCAN+rVV10", "program": "dft", "energy_above_hull_meV_per_atom": 14, "magnetic_order": "none"}, "notes_on_the_results": {"notes": ["HSE06 puts the conduction bottom at zone-boundary point k = (1, 0, 0), so the electrons' masses may differ from these.", "The remaining notes are on the crystal's structure and ground state.", "At its size, the gap in r²SCAN+rVV10 is typically 20 to 40% too narrow, by our tests, and can be under half the real one."]}, "run_times": {"this_property": ["r²SCAN+rVV10 single point with band energies, 5 runs (10 atoms, 75 k-points): from 4 s (bands at 40 k-points) to 20 s (bands at 250 k-points) on 16 vCPUs, summing to 53 s.", "BoltzTraP2, band interpolation and Boltzmann transport (10 atoms, 4 bands, 504 irreducible k-points): 5 s on 4 vCPUs (AMD EPYC).", "Together these used 14 vCPU-minutes."]}}